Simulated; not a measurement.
{"formula": "Ca3Al2Si3O12", "space_group": "Ia-3d", "property": "relaxed structure and ground state", "method": {"name": "optB86b-vdW", "program": "VASP 6.6.1", "in_general": "The crystal is relaxed with density functional theory in VASP, a plane-wave PAW code, using optB86b-vdW, a nonlocal van der Waals functional, with spin. DFT starts from a learned potential's guess (PET-MAD or PET-OMat) where that lies near the starting structure, and from the starting structure too where the guess goes far. A few collinear magnetic orders are tried wherever a moment survives, and the relaxation keeps the starting symmetry unless such an order lowers it. All this is at 0 K, for perfectly ordered crystals, without zero-point energy, spin–orbit coupling or a Hubbard U. VASP gives the energies, forces and stresses, and our own optimiser moves the atoms and the cell, with the stress corrected for the finite cutoff."}, "values": {"volume_Å3_per_atom": 10.48, "density_g_per_cm3": 3.57, "formation_energy_eV_per_atom": -3.234, "band_gap_eV": 5.2, "least_direct_gap_eV": 5.2, "magnetic_order": "none"}, "structure": {"cell": {"a": 11.881}, "sites": [["Ca", "24c", 0.125, 0, 0.25], ["Al", "16a", 0, 0, 0], ["Si", "24d", 0.375, 0, 0.25], ["O", "96h", 0.0378, 0.0461, 0.6512]], "relaxed_in": "optB86b-vdW", "starting_structure": "a measured one from the Crystallography Open Database", "before_relaxation": {"space_group": "Ia-3d", "cell": {"a": 11.847}, "sites": [["Ca", "24c", 0.125, 0, 0.25], ["Al", "16a", 0, 0, 0], ["Si", "24d", 0.375, 0, 0.25], ["O", "96h", 0.0382, 0.0453, 0.6514]]}}, "measured": ["Measured at 293 K: a = 11.847 Å (Geiger and Armbruster, American Mineralogist 82, 740, 1997; COD 9001868). The relaxed volume is 0.9% larger. In the measured cell, the relaxed fractional coordinates put every atom within 0.02 Å of its measured place."], "notes_on_the_results": {"notes": ["Relaxed Ca₃Al₂Si₃O₁₂: space group Ia-3d, 80 atoms in the primitive cell, 10.48 Å³ per atom, 3.57 g/cm³", "Neighbours: Ca has 8 O (4 at 2.33 and 4 at 2.48 Å). Al has 6 O at 1.93 Å [AlO₆ octahedron]. Si has 4 O at 1.66 Å [SiO₄ tetrahedron, angles 103 to 113°]. O has 1 Si at 1.66 Å, 1 Al at 1.93 Å (Si–O–Al 135°) and 2 Ca at 2.33 and 2.48 Å. The shortest Ca–Si distance is 2.97 Å, Ca–Al 3.32 Å, Al–Si 3.32 Å, Ca–Ca 3.64 Å and Si–Si 3.64 Å.", "Formation energy: −3.234 eV per atom, from fcc Ca (space group Fm-3m), fcc Al (space group Fm-3m), Si (space group Fd-3m) and O₂ molecules.", "Magnetism: no moments survive from a start with parallel spins.", "Band gap (optB86b-vdW): 5.20 eV, direct, at Γ."]}, "run_times": {"this_calculation": ["The learned potential PET-MAD, first guess at the structure, which DFT may not use (80 atoms): 11 s on 4 vCPUs (Intel Xeon).", "VASP, optB86b-vdW single point, 2 runs (80 atoms): 4.6 min (2×2×2 k-mesh, spin-polarised, light settings) and 6.1 min (3×3×3 k-mesh) on 32 vCPUs.", "The learned potential PET-OMat, finite-difference Hessian to precondition DFT's relaxation (80 atoms): 13 s on 4 vCPUs (AMD EPYC).", "VASP, optB86b-vdW relaxation (80 atoms, 2×2×2 k-mesh, 3 steps): 11 min on 32 vCPUs (Intel Xeon).", "VASP, optB86b-vdW single point with band energies (80 atoms, 3×3×3 k-mesh, bands at 10 k-points): 9.6 min on 32 vCPUs (Intel Xeon).", "Together these used 17 vCPU-hours."]}}